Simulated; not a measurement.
{"formula": "ZnBr2", "space_group": "I4_1/acd", "property": "relaxed structure and ground state", "method": {"name": "r²SCAN0", "program": "dft", "in_general": "The crystal is relaxed with density functional theory in a plane-wave PAW code, using r²SCAN0, a hybrid of r²SCAN with a quarter of exact exchange, with spin. DFT starts from a learned potential's guess (PET-MAD or PET-OMat) where that lies near the starting structure, and from the starting structure too where the guess goes far. A few collinear magnetic orders are tried wherever a moment survives, and the relaxation keeps the starting symmetry unless such an order lowers it. All this is at 0 K, for perfectly ordered crystals, without zero-point energy, spin–orbit coupling, a Hubbard U or long-range dispersion forces. Here r²SCAN relaxes each crystal first and searches its magnetic orders. r²SCAN0 then relaxes it again on a coarser k-mesh, and its energy is corrected to the usual mesh by the change that r²SCAN shows between the two. In HSE06, where we tested it, that leaves an error of about 2 meV per atom in an insulator, and up to 20 in a metal. Where both functionals give a crystal no moments and a gap of over 0.15 eV, and r²SCAN shows that the coarser mesh displaces its structure, that is corrected in the same way."}, "values": {"volume_Å3_per_atom": 31.26, "density_g_per_cm3": 3.99, "formation_energy_eV_per_atom": -1.16, "band_gap_eV": 5.78, "least_direct_gap_eV": 5.78, "magnetic_order": "none"}, "structure": {"origin_choice": 2, "cell": {"a": 11.801, "c": 21.549}, "sites": [["Zn", "32g", 0.1043, 0.1247, 0.3119], ["Br", "16d", 0, 0.25, 0.0057], ["Br", "16e", 0.2212, 0, 0.25], ["Br", "32g", 0.0198, 0.012, 0.8755]], "relaxed_in": "r²SCAN0", "starting_structure": "a measured one from the Crystallography Open Database", "before_relaxation": {"space_group": "I4_1/acd", "origin_choice": 2, "cell": {"a": 11.389, "c": 21.773}, "sites": [["Zn", "32g", 0.1112, 0.1243, 0.3123], ["Br", "16d", 0, 0.25, 0.0043], ["Br", "16e", 0.2366, 0, 0.25], ["Br", "32g", 0.0135, 0.0028, 0.8754]]}}, "measured": ["Measured at an unlisted temperature: a = 11.389 Å and c = 21.773 Å (Zeitschrift für Kristallographie 166, 189, 1984; COD 8104393). The relaxed volume is 6.3% larger. In the measured cell, the relaxed fractional coordinates put every atom within 0.18 Å of its measured place."], "notes_on_the_results": {"notes": ["Relaxed ZnBr₂: space group I4_1/acd, 48 atoms in the primitive cell, 31.26 Å³ per atom, 3.99 g/cm³", "Neighbours: Zn has 4 Br (2 at 2.41 and 2 at 2.42 Å) [ZnBr₄ tetrahedron, angles 104 to 112°]. Br1 has 2 Zn at 2.41 Å (106° apart). Br2 has 2 Zn at 2.42 Å (110° apart). Br3 has 2 Zn at 2.41 and 2.42 Å (106° apart). The shortest Zn–Zn distance is 3.85 Å.", "DFT ends in this structure both from the starting structure and from a learned potential's guess. Those two relaxations were in r²SCAN, from whose result r²SCAN0 went on.", "Formation energy: −1.160 eV per atom, from hcp Zn (space group P6_3/mmc) and solid Br₂ (space group Cmce).", "Magnetism: no moments.", "r²SCAN had relaxed the crystal to 31.24 Å³ per atom.", "Band gap (r²SCAN0): 5.78 eV, direct, at Γ. On this structure r²SCAN's gap is 4.00 eV, and direct."]}, "run_times": {"this_calculation": ["The learned potential PET-MAD, first guess at the structure, which DFT may not use (48 atoms): 23 s on 4 vCPUs (AMD EPYC).", "r²SCAN single point, 4 runs (48 atoms): from 19 s to 33 s (both of those: 32 k-points) on 16 vCPUs, summing to 1.9 min.", "r²SCAN single point (48 atoms, 4 k-points): 43 s on 4 vCPUs (Intel Xeon).", "r²SCAN relaxation, 2 runs (48 atoms, 5 steps): 24 s (2×2×2 k-mesh) and 43 s (9 k-points) on 16 vCPUs (Intel Xeon).", "r²SCAN0 relaxation (48 atoms, 4 k-points, 3 steps): 4.2 min on 32 vCPUs (Intel Xeon).", "r²SCAN single point with band energies, 2 runs (48 atoms, 2×2×2 k-mesh): 18 s (bands at 3 k-points) and 24 s (bands at 20 k-points) on 16 vCPUs (AMD EPYC).", "r²SCAN0 single point (48 atoms, 4 k-points): 31 s on 32 vCPUs (AMD EPYC).", "Together these used 3.5 vCPU-hours."]}}